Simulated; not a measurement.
{"formula": "Sc0.233Y0.767Se", "space_group": "Fm-3m", "property": "random alloy", "of": {"alloy": "Sc1-xYxSe", "x": 0.767}, "method": {"name": "r²SCAN on a special quasirandom cell of 60 atoms, at 0 K and without the entropy of mixing", "program": "The DFT code, and icet 4.0 for the arrangement", "known_error": "We have no test on such alloys, and in our tests on eight alloys of two metals, the mixing energy missed the measured or fitted one by 17 meV per atom on average, and by 48 in Cu–Au."}, "notes": ["Neither end member was found to have moments, and the cell was calculated without spin.", "The distances are means over each shared site's 6 nearest atoms.", "The formation energy is relative to hcp Sc (ferromagnetic in r²SCAN, unlike the real metal; the moments lower that metal by about 40 meV per Sc atom), hcp Y (ferromagnetic in r²SCAN, unlike the real metal; the moments lower that metal by about 40 meV per Y atom) and trigonal Se."], "structure": {"cell": {"a": 5.7}, "sites": [[{"Sc": 0.233, "Y": 0.767}, "4a", 0, 0, 0], ["Se", "4b", 0.5, 0.5, 0.5]], "relaxed_in": "r²SCAN", "starting_structure": "one between the relaxed ScSe and YSe, both begun in the structure of ScSe, which is a measured one from the Crystallography Open Database"}, "values": {"mixing_energy_meV_per_atom": 11.5, "interaction_parameter_eV_per_shared_site": 0.128, "formation_energy_eV_per_atom": -1.948, "density_g_per_cm3": 5.65, "volume_Å3_per_atom": 23.15, "volume_above_vegards_law_percent": 0.6, "mean_nearest_neighbour_distances_Å": {"Sc–Se": 2.8, "Y–Se": 2.87}}, "ground_state": {"method": "r²SCAN", "program": "dft", "energy_above_hull_meV_per_atom": 21}, "notes_on_the_results": {"notes": ["Among measured and predicted phases the hull is of YSe (P6_3/mmc) and ScSe (P6_3/mmc), and lies 10 meV per atom below the end members in this structure, from which the mixing energy is taken.", "The mixing energy takes the end members on their usual meshes, and would be 11.4 meV per atom with them on the cell's own k-points. In our tests on small cells of metals, the k-points left errors of up to 4 meV per atom in the mixing energy.", "The structure is the supercell's average, in ScSe's symmetry, and the atoms lie up to 0.16 Å from its sites. A learned potential took the relaxation's first steps, and DFT finished it.", "The YSe on the hull lies 3 meV per atom below a measured form, which is in space group Fm-3m (COD 1538958).", "The ScSe on the hull lies 33 meV per atom below a measured form, which is in space group Fm-3m (COD 1537916)."]}, "run_times": {"this_property": ["r²SCAN single point, 8 runs: from 3 s (2 atoms, 6×6×6 k-mesh, spin-polarised) to 6 s (4 atoms, 864 k-points, spin-polarised, light settings) on 4 vCPUs (AMD EPYC), summing to 36 s.", "r²SCAN relaxation, 2 runs (2 atoms): 5 s (13×13×13 k-mesh, 4 steps) and 6 s (17×17×17 k-mesh, 2 steps) on 4 vCPUs (AMD EPYC).", "r²SCAN single point with band energies (2 atoms, 10×10×10 k-mesh, bands at 177 k-points): 4 s on 4 vCPUs (AMD EPYC).", "The learned potential PET-MAD, first guess at the structure, which DFT may not use (2 atoms): 9 s on 4 vCPUs (Intel Xeon).", "r²SCAN single point, 6 runs (2 atoms): from 4 s (6×6×6 k-mesh, spin-polarised) to 16 s (2,400 k-points) on 4 vCPUs (Intel Xeon), summing to 51 s.", "r²SCAN single point (60 atoms, 80 k-points): 4.0 min on 16 vCPUs (Intel Xeon).", "r²SCAN relaxation, 2 runs (2 atoms, 4 steps): 7 s (12×12×12 k-mesh) and 10 s (16×16×16 k-mesh) on 4 vCPUs (Intel Xeon).", "r²SCAN relaxation (60 atoms, 36 k-points, 5 steps): 4.0 min on 16 vCPUs (Intel Xeon).", "r²SCAN single point with band energies (2 atoms, 1,024 k-points, bands at 145 k-points): 8 s on 4 vCPUs (Intel Xeon).", "The learned potential PET-MAD, relaxations of the shaken end members, with the choice of their supercell (60 atoms): 25 s on 4 vCPUs (AMD EPYC).", "icet and the learned potential PET-MAD, search for a special quasirandom structure, and its relaxation to start DFT from (60 atoms): 39 s on 4 vCPUs (AMD EPYC).", "r²SCAN relaxation, unconverged (60 atoms, 36 k-points, 6 steps): 5.6 min on 16 vCPUs (Intel Xeon).", "Together these used 3.8 vCPU-hours.", "Its runs, timed or not, include those on its pure end members."]}}